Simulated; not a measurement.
{"formula": "EuNi2Ga3", "space_group": "Cmcm", "property": "magnetic moments under pressure", "method": {"name": "r²SCAN, from cells of slightly less and more volume with the shape and atoms relaxed, at 0 K", "program": "dft", "known_error": "In our tests of r²SCAN on three strongly magnetic metals, the net moment's fall with pressure was within 12% of the measured one in two of them, but three times too small in YFe₂, and in 29 crystals whose d ln m/d ln V was 1 or more, another meta-GGA found no magnetic order in half, and typically differed by a factor of two in the rest."}, "notes": ["The remaining notes are on the crystal's structure and ground state.", "r²SCAN puts Eu's filled 4f levels too high, which narrows the gap of a compound of divalent Eu or closes it, and its volume can be 5% too small.", "r²SCAN can choose the wrong magnetic order in a metal."], "values": {"log_moment_slope_with_log_volume": 0.06, "hydrostatic_bulk_modulus_GPa": 97.9}, "structure": {"cell": {"a": 10.007, "b": 7.738, "c": 5.094}, "sites": [["Eu", "4c", 0, 0.1555, 0.25], ["Ni", "8e", 0.2965, 0, 0], ["Ga", "4c", 0, 0.5612, 0.25], ["Ga", "8g", 0.193, 0.779, 0.25]], "relaxed_in": "r²SCAN", "starting_structure": "a calculated one from the Materials Project"}, "ground_state": {"method": "r²SCAN", "program": "dft", "energy_above_hull_meV_per_atom": 0, "magnetic_order": "antiferromagnetic"}, "notes_on_the_results": {"notes": ["With 2% less and more volume (steps of 0.02 in ln V), and the shape and atoms relaxed, in the same magnetic order, the pressure changes by +2.05 and −1.86 GPa, which is a bulk modulus of 97.9 GPa. Each 1% of volume changes a by 0.49%, b by 0.23% and c by 0.28%.", "The integral of the spin density's size, which is 1.21 μB per atom, changes by −0.12% when squeezed and by +0.13% when stretched, so d ln m/d ln V is 0.06."]}, "run_times": {"this_property": ["r²SCAN relaxation in a fixed cell, 8 runs (24 atoms, 240 k-points, spin-polarised): from 69 s (2 steps) to 1.9 min (4 steps) on 16 vCPUs (AMD EPYC), summing to 12 min."]}}